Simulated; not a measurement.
{"formula": "SrB2O4", "space_group": "Pbcn", "property": "point defect", "of": {"defect": "Cl on O's site", "site": ["O", "8d", 0.091, 0.2364, 0.5944]}, "method": {"name": "r²SCAN supercell at one k-point, searched from several starting structures in PBEsol, relaxed in VASP, given its energies by single points in our DFT code, corrected for its size, and set against HSE06's band edges", "program": "VASP 6.6.1 for the supercells' structures, with our DFT code for their energies, our DFT code for the band edges and the permittivity, and pydefect 0.10.1 for the correction", "known_error": "Twenty donors' levels were 0.15 eV from measured ones on average, but the seven deeper than 0.1 eV were 0.4 off and the worst 1.4; formation energies were 0.5 eV off for Schottky and Frenkel pairs, nearly all in halides, and a like calculation of neutral oxygen vacancies was 0.8 eV off. All those tests but the oxygen vacancies' had VASP's energies for the supercells, and not our DFT code's. The cells weren't relaxed again in our DFT code, which would usually change the energies only slightly. A capture's relaxation and emission peak are more sensitive to that."}, "notes": ["Charges from +1 to −1 were calculated, in a supercell of 112 atoms whose images lie 10.9 Å apart. There, at one mean-value k-point, away from Γ, VASP relaxed twelve defect structures with PBEsol, and then, with r²SCAN, the best at each charge that the defect held. A relaxation stops, often at its first step in the second functional, once it is predicted to gain under 4 meV more in the first or 8 meV in the second, and that gain is counted. One that runs out of steps may have up to 50 meV left. The size correction (after Kumagai and Oba) uses a static permittivity of 5.4 to 7.4 by axis. Of two sites it is on the one that is lowest at a charge of +1, by 1.20 eV in PBEsol. Its other charges were started only there, and on another site its levels may differ.", "The remaining notes are on the crystal's structure and ground state.", "A real form can lie above another if it is made at high pressure or temperature. DFT can also misrank two forms, as r²SCAN puts rutile above anatase, and hcp Co above bcc.", "The gap in r²SCAN is typically 20 to 30% too narrow, by our tests."], "caution": "Some of these results are doubtful; see the notes after them.", "values": {"host_band_gap_eV": 6.83, "stable_charges": [1, -1], "transition_levels": [{"charges": "+1/-1", "above_valence_band_eV": 4.55, "below_conduction_band_eV": 2.28}], "formation_energy_with_fermi_level_at_valence_band_top_eV": {"+1": -0.76, "0": 4.15, "-1": 8.34}, "formation_energy_with_fermi_level_in_mid_gap_eV": 2.66, "growth_for_these_energies": {"favours_the_defect": "most", "chemical_potentials_from_elements_at_0_K_eV": {"Cl": -3.44, "O": -4.39}, "in_equilibrium_with": ["solid SrB₆ from the Materials Project", "solid Sr₃(BO₃)₂ from the Materials Project", "solid Sr₂B₅O₉Cl from the Materials Project"]}, "capture_of_a_carrier": {"charge_before": -1, "captures": "hole", "zero_phonon_line_eV": 4.19, "relaxation_energy_eV": 2.09, "mean_phonon_energy_meV": 92, "huang_rhys_factor": null, "classical_barrier_to_nonradiative_capture_eV": null, "emission_peak_if_radiative_eV": 2.09, "emission_width_at_300_K_eV": 1.06}}, "structure": {"cell": {"a": 12.033, "b": 4.343, "c": 6.583}, "sites": [["Sr", "4c", 0, 0.2382, 0.25], ["B", "8d", 0.1943, 0.3305, 0.6262], ["O", "8d", 0.091, 0.2364, 0.5944], ["O", "8d", 0.2112, 0.3503, 0.1471]], "relaxed_in": "r²SCAN", "starting_structure": "a measured one from the Crystallography Open Database"}, "ground_state": {"method": "r²SCAN", "program": "our DFT code", "energy_above_hull_meV_per_atom": 7, "magnetic_order": "none"}, "notes_on_the_results": {"notes": ["Aligned by the mean electrostatic potential, HSE06's valence-band top lies 0.86 eV below r²SCAN's, and its conduction-band bottom 0.35 eV above r²SCAN's, whose gap is 5.62 eV with the supercell's settings. Unless it is said below, a deep level stays put while those edges move, so its depth changes by that edge's shift.", "The formation energies and levels are from single points in our DFT code with r²SCAN, at the same k-point, on the structures that VASP relaxed: the perfect cell's and the defect's at charges of +1, 0 and −1. The elements' energies are our DFT code's too, as the chemical potentials are. The structures, the spins, the orbitals that decide which states count and the relaxation that follows a capture are VASP's. So are r²SCAN's own gap and band edges above, and the energy by which the perfect crystal traps a carrier, which therefore compares only roughly with the energies here.", "The level (+1/−1) takes more than one electron at once (negative U), and there the charge 0 lies 0.36 eV higher.", "At a charge of +1, it has 1 B at 1.79 Å, where O had 1 B at 1.33 Å. At a charge of −1, it has 3 Sr at 2.66 to 2.82 Å, 1 B at 2.70 Å and 4 O at 2.80 to 3.13 Å, where O had 1 B at 1.33 Å, 4 O at 2.33 to 3.00 Å and 3 Sr at 2.52 to 2.73 Å, and one B atom has moved 1.6 Å away from the defect's site.", "At a charge of −1 the defect can capture a hole from the valence-band top, which frees 4.19 eV. The atoms then move, by 4.9 amu^½ Å in mass-weighted distance, and give 2.09 eV to phonons, so the emission peaks at 2.09 eV. Of that relaxation, 0.33 eV is the correction for the cell's size, mostly for the ions' polarisation beyond it. The motion and its forces are only those within the cell. By the forces that set off that motion, the phonons' mean energy is 92 meV. That makes the band 1.03 eV wide at half its height in the cold, and 1.06 eV at 300 K. The classical barrier to capture and the Huang–Rhys factor are too sensitive to the small forces that were left on the initial structure to be given. Any error in HSE06's gap passes into these energies. This capture is at the level (0/−1), 4.19 eV above the valence-band top and 2.65 eV below the conduction-band bottom. That isn't among the levels above, since the state at a charge of 0 misses being stable by 0.36 eV where it comes nearest. In that state, with one unpaired electron and 65% of the atoms' spin on one B, it has 1 B at 1.98 Å and 3 Sr at 2.72 to 2.90 Å, where O had 1 B at 1.33 Å and 3 Sr at 2.52 to 2.73 Å, and one B atom has moved 0.8 Å away from the defect's site. Stiff modes rule the phonons' mean energy, and far softer ones the atoms' motion, so a Huang–Rhys factor made from that energy couldn't be trusted. The hole is taken from its band's edge, though by this method it first traps itself in this crystal, by 1.02 eV, which would lower the zero-phonon line by as much. In our tests in GaN, this method's emission peaks were 0.15 to 0.9 eV too low.", "Cl₂ and O₂ are taken as no richer than at 1000 K and 1 bar, and all else is at 0 K. With the Fermi level less than 0.76 eV above the valence-band top its energy is below zero, so it would form until it had pushed the Fermi level back. The supercell's shape and volume were held, and the strain around this Cl reaches its images, so the formation energies may be too high or too low.", "Only the nearest neighbours are listed, so longer bonds may be left out. HSE06 often makes so wide a gap too narrow, by a few tenths of an eV or, in the widest, by over 2 eV, so levels may lie further from one edge or both than is given, and one just inside the true gap may be missed. The edges' error also passes into the formation energies of charged states, and of those with a shallow or localised carrier.", "The remaining notes are on the crystal's structure and ground state.", "The crystal lies 7 meV per atom above another structure of this formula, one built by analogy with a form of SrB₂S₄, in space group P2_1/c."]}, "run_times": {"this_property": ["Our DFT code, r²SCAN single point, 5 runs: from 12 s (28 atoms, 24 k-points) to 2.5 min (112 atoms, 1 k-point, spin-polarised) on 4 vCPUs (Intel Xeon), summing to 4.9 min.", "Our DFT code, HSE06 single point with band energies (28 atoms, 30 k-points, bands at 1 k-point): 88 s on 16 vCPUs (AMD EPYC).", "Our DFT code, r²SCAN single point with band energies (28 atoms, 64 k-points, bands at 4 k-points): 18 s on 4 vCPUs (AMD EPYC).", "Our DFT code, r²SCAN DFPT Γ-point phonons, permittivity and Born charges with their ground state (28 atoms, 24 k-points, further k-points of its own for the field's response): 5 s on one H100 GPU.", "pydefect, finite-size charge corrections, 12 runs: 2 to 3 s each on 4 vCPUs (AMD EPYC), summing to 31 s.", "Its runs, timed or not, include those on the perfect crystal, and any on an element, but not those behind its hull of competing phases."]}}